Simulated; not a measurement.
{"formula": "TiCoIrIn", "space_group": "F-43m", "property": "relaxed structure and formation energy", "method": {"name": "r²SCAN", "program": "dft", "known_error": "On magnetic metals in our tests, it missed measured formation enthalpies by 0.08 eV per atom and volumes by 2% on average. Its competing phases and elements may have used any of our builds. Put on one zero, their energies agreed within 0.13 meV per atom in nine of ten, but about one magnetic run in fifty ended in another state."}, "notes": ["A learned potential took the relaxation's first steps, and DFT finished it. No distortion of lower symmetry was looked for, except any that an order of spins or orbitals brings, so the crystal may be unstable against one.", "The values with spin–orbit coupling rest on a further run, with no atom moved and the spins started along c. All the others leave it out.", "The hull is built from a list of measured and predicted phases of these elements, in the same method. Most of those were relaxed by a learned potential and then loosely by DFT, which in a few left the potential's cell as it was.", "In our tests the cohesive energies of 22 transition metals missed by 0.4 eV per atom on average, and a compound carries its elements' errors in proportion.", "The states at the Fermi level are averaged over about 0.1 eV.", "Our list of phases has no other structure of this formula, so none was compared.", "r²SCAN puts the magnetic metals Cr, Fe and Co too low in energy beside many of their compounds, so one that has been made can seem unstable, most of all where that element is among its competing phases. In our tests, the formation energies of CoSb, Co₂P, Zr₂Co, HfCo₂, FeGe, FeSi and Cr₃Si lay about 0.1 to 0.2 eV per atom above measured ones, but those of Pt's alloys with Cr or Fe (CrPt₃, FePt, FePt₃ and Fe₃Pt) lay about as far below.", "r²SCAN can give a metal moments that are too large, or that the real one lacks, and can choose the wrong order."], "structure": {"cell": {"a": 6.228}, "sites": [["Ti", "4a", 0, 0, 0], ["Co", "4c", 0.25, 0.25, 0.25], ["Ir", "4d", 0.75, 0.75, 0.75], ["In", "4b", 0.5, 0.5, 0.5]], "relaxed_in": "r²SCAN", "before_relaxation": {"source": "a calculated one from the Open Quantum Materials Database", "space_group": "F-43m", "cell": {"a": 6.243}, "sites": [["Ti", "4a", 0, 0, 0], ["Co", "4c", 0.25, 0.25, 0.25], ["Ir", "4d", 0.75, 0.75, 0.75], ["In", "4b", 0.5, 0.5, 0.5]]}}, "values": {"formation_energy_eV_per_atom": -0.504, "energy_above_hull_meV_per_atom": 3, "cohesive_energy_eV_per_atom": 5.24, "band_gap_eV": 0.0, "states_at_fermi_level_per_eV_per_atom": 0.34, "unenhanced_sommerfeld_coefficient_mJ_per_K2_per_mol_of_atoms": 0.8, "density_g_per_cm3": 11.38, "volume_Å3_per_atom": 15.1, "magnetic_order": "antiferromagnetic", "kind_of_order_is_decided_in_this_method": true, "net_moment_μB_per_formula_unit": 0.0, "formation_energy_with_spin_orbit_eV_per_atom": -0.497, "band_gap_with_spin_orbit_eV": 0.0, "states_at_fermi_level_with_spin_orbit_per_eV_per_atom": 0.34, "dimensions_of_bonding": 3, "is_polar": false, "nearest_neighbours_Å": {"Co–In": 2.7, "Ti–Co": 2.7, "Ti–Ir": 2.7}, "neighbours": {"Ti": "4 Co at 2.70 Å, 4 Ir at 2.70 Å and 6 In at 3.11 Å", "Co": "4 Ti at 2.70 Å, 4 In at 2.70 Å and 6 Ir at 3.11 Å", "Ir": "4 Ti at 2.70 Å, 4 In at 2.70 Å and 6 Co at 3.11 Å", "In": "4 Co at 2.70 Å, 4 Ir at 2.70 Å and 6 Ti at 3.11 Å"}, "lowest_mixture_of_other_formulas": [{"formula": "Ti2Ir3In2", "space_group": "R-3m", "share_of_atoms": 0.583, "formation_energy_eV_per_atom": -0.716, "structure_is_by_analogy": true}, {"formula": "Co2TiIn", "space_group": "Fm-3m", "share_of_atoms": 0.333, "formation_energy_eV_per_atom": -0.266, "structure_is_from": "the Materials Project"}, {"formula": "Co", "share_of_atoms": 0.083}], "energy_above_that_mixture_meV_per_atom": 3}, "notes_on_the_results": {"notes": ["The formation energy is relative to ω-Ti (lower in r²SCAN than its usual form), ferromagnetic fcc Co (lower in r²SCAN than its usual form), fcc Ir and tetragonal In."]}, "run_times": {"relaxation_and_ground_state": ["The learned potential PET-OMat, first guess at the structure, which DFT may not use (4 atoms): 9 s on 4 vCPUs (AMD EPYC).", "r²SCAN single point, 7 runs: from 5 s (4 atoms, 9×9×9 k-mesh, light settings) to 39 s (8 atoms, 720 k-points, spin-polarised) on 4 vCPUs (AMD EPYC), summing to 2.0 min.", "r²SCAN single point (16 atoms, 256 k-points, spin-polarised, light settings): 13 s on 16 vCPUs (AMD EPYC).", "r²SCAN relaxation (4 atoms, 9×9×9 k-mesh, spin-polarised, 4 steps): 12 s on 4 vCPUs (AMD EPYC).", "r²SCAN relaxation (4 atoms, 15×15×15 k-mesh, spin-polarised, 4 steps): 13 s on 16 vCPUs (AMD EPYC).", "r²SCAN single point with band energies (8 atoms, 720 k-points, bands at 186 k-points, spin-polarised): 23 s on 16 vCPUs (AMD EPYC).", "r²SCAN single point with density of states (8 atoms, 245 k-points, 1,960-point k-mesh for the density of states, spin-polarised): 15 s on 16 vCPUs (AMD EPYC).", "r²SCAN+SOC single point with density of states (8 atoms, 245 k-points, 1,960-point k-mesh for the density of states): 39 s on 16 vCPUs (AMD EPYC).", "Together these used 37 vCPU-minutes."]}}